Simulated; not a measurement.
{"series": "Pairs of Na on a site of Cd with a defect on a site of Cd in zinc-blende CdTe, at the charge -2", "what_changes": "the partner", "about": "These values are gathered from the members' own records, and the series may have further members that aren't given here. A pair of members is compared in the methods that have both. The methods disagree on it if two put it in opposite orders, each by more than any stated margin, and it's otherwise too close to tell if one is within that margin. Signs are counted likewise. A percentage is null where the mean size is within the margin. Agreement between methods doesn't show that they're right.", "quantities": [{"quantity": "the relaxation volume with the Fermi level tied to the valence band's edge, in Å³", "methods_and_checks": ["Plane-wave PAW DFT, from supercells' stresses, with each method on its own lattice. Against measurements, and as a share of their mean size, HSE06 missed the volumes of 12 dopants in Si, Ge, GaAs and diamond by 20% on average, the pressure shifts of 16 levels in Si, Ge, GaAs and InP by 19%, and the traceless dipoles of 6 defects in Si and diamond by 26%, with every clear sign right. Most of those levels' shifts are largely the band's own. No other host was checked, and so no oxide or nitride."], "members": [{"member": "Ag on a site of Cd", "note": "In the search this pair lay above its separated parts at every Fermi level, so it isn't bound, and would last only while they can't move.", "HSE06": 3.3, "DD-r²SCAN": 2.5, "r²SCAN": 1.5}, {"member": "Na on a site of Cd", "note": "In the search this pair lay above its separated parts at every Fermi level, so it isn't bound, and would last only while they can't move.", "HSE06": 17.7, "DD-r²SCAN": 16.5, "r²SCAN": 16.2}], "agreement": {"margin": 0.7, "all methods": {"on_each_member's_sign": {"agree": 2, "disagree": 0}, "on_each_pair's_order": {"agree": 1, "disagree": 0}}, "DD-r²SCAN against HSE06": {"on_each_member's_sign": {"agree": 2, "disagree": 0}, "on_each_pair's_order": {"agree": 1, "disagree": 0}, "mean_difference": -1.0, "mean_absolute_difference_as_percent_of_the_mean_size": 9.5, "mean_absolute_difference_in_changes_between_members_as_percent_of_their_mean_size": 2.8}, "r²SCAN against HSE06": {"on_each_member's_sign": {"agree": 2, "disagree": 0}, "on_each_pair's_order": {"agree": 1, "disagree": 0}, "mean_difference": -1.65, "mean_absolute_difference_as_percent_of_the_mean_size": 15.7, "mean_absolute_difference_in_changes_between_members_as_percent_of_their_mean_size": 2.1}}}]}